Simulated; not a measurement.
{"formula": "Ba2Au3In4Sb", "space_group": "P-4m2", "property": "electric field gradients and quadrupole couplings", "method": {"name": "r²SCAN", "program": "dft", "known_error": "These runs use's own PAW data, which differ from the ground state's."}, "notes": ["The gradients are for atoms at rest. Vzz is the tensor's principal value of largest size. A coupling is the size of eQVzz/h, for the isotope's tabulated quadrupole moment Q (Stone, IAEA, INDC(NDS)-0833, 2021). A site's number counts its element's sites in the structure's order.", "Spin–orbit coupling is left out, which can move the gradients at and beside Au, In and Sb. In our tests it moved some heavy elements' by next to nothing, and Bi's in Bi₂Se₃ by over half."], "caution": "Some of these results are doubtful; see the notes after them.", "values": {"sites": {"Ba": {"Vzz_1e21_V_per_m2": -3.66, "asymmetry": 0.37, "isotope": "137Ba", "quadrupole_coupling_size_MHz": 20.9, "highest_NQR_line_MHz": 10.7}, "Au1": {"Vzz_1e21_V_per_m2": -12.8, "asymmetry": 0.0, "Vzz_axis": "along c", "isotope": "197Au", "quadrupole_coupling_size_MHz": 169, "highest_NQR_line_MHz": 84.6}, "Au2": {"Vzz_1e21_V_per_m2": -1.66, "asymmetry": 0.73, "Vzz_axis": "along c (towards a neighbouring In)", "isotope": "197Au", "quadrupole_coupling_size_MHz": 22.0, "highest_NQR_line_MHz": 11.9}, "In1": {"Vzz_1e21_V_per_m2": -5.86, "asymmetry": 0.0, "isotope": "115In", "quadrupole_coupling_size_MHz": 109, "highest_NQR_line_MHz": 18.2}, "In2": {"Vzz_1e21_V_per_m2": -2.64, "asymmetry": 0.0, "isotope": "115In", "quadrupole_coupling_size_MHz": 49.2, "highest_NQR_line_MHz": 8.2}, "In3": {"Vzz_1e21_V_per_m2": 5.46, "asymmetry": 0.45, "isotope": "115In", "quadrupole_coupling_size_MHz": 102, "highest_NQR_line_MHz": 16.7}, "Sb": {"Vzz_1e21_V_per_m2": -17.9, "asymmetry": 0.0, "isotope": "121Sb", "quadrupole_coupling_size_MHz": 235, "highest_NQR_line_MHz": 70.5}}}, "structure": {"cell": {"a": 4.894, "c": 11.461}, "sites": [["Ba", "2g", 0, 0.5, 0.2491], ["Au", "1a", 0, 0, 0], ["Au", "2g", 0, 0.5, 0.6227], ["In", "1c", 0.5, 0.5, 0.5], ["In", "1d", 0, 0, 0.5], ["In", "2g", 0, 0.5, 0.8611], ["Sb", "1b", 0.5, 0.5, 0]], "relaxed_in": "r²SCAN", "starting_structure": "a calculated one from the Alexandria database"}, "ground_state": {"method": "r²SCAN", "program": "dft", "energy_above_hull_meV_per_atom": 77, "magnetic_order": "none"}, "notes_on_the_results": {"notes": ["At Au2, a coarser mesh of k-points changes the gradient by 10%.", "By Löwdin's projections in the DFT code, Au1's d orbitals hold 9.70 electrons, and dxy + dx²−y² − (dxz + dyz)/2 − dz² is +0.01, with z along the axis of Vzz; Au2's d orbitals hold 9.64 electrons, and dxy + dx²−y² − (dxz + dyz)/2 − dz² is −0.02, with z along the axis of Vzz. These counts move charge from anions to cations, so they compare only between sites with like neighbours, and to about 0.03 electron. A positive imbalance makes Vzz more positive, but uneven p orbitals, which aren't counted, often outweigh it.", "The gradient at Au1 and Au2 is less sure than the known error says. Those of linear gold(I) were 11 to 38% too small, and those of square-planar gold(III) up to 1.9 mm/s off, most of all where the measured one is near zero.", "At Ba, In1, In2, In3 and Sb, a coarser mesh of k-points may change the gradient by up to a quarter, or by 0.04 × 10²¹ V/m² where it is small."]}, "run_times": {"this_property": ["r²SCAN single point with electric field gradients (10 atoms, 1,440 k-points): 2.5 min on 4 vCPUs (Intel Xeon).", "r²SCAN single point with electric field gradients on a coarser k-mesh as a check (10 atoms, 648 k-points): 59 s on 4 vCPUs (Intel Xeon).", "r²SCAN single point (10 atoms, 294 k-points): 44 s on 4 vCPUs (AMD EPYC).", "Together these used 17 vCPU-minutes."]}}